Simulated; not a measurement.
{"formula": "MgB2O4", "space_group": "C2/c", "property": "Seebeck coefficient against doping and temperature", "of": {"carriers": "electrons"}, "method": {"name": "Boltzmann equation at a constant relaxation time, on HSE06's bands with spin–orbit coupling, as our own script fitted them to its levels and r²SCAN's", "program": "The DFT code and BoltzTraP2 26.3.1", "known_error": "In our only tests with gaps over 1 eV in r²SCAN, on three oxides and TiCoSb, whose gaps reach 2.2 eV, it fell short of all 14 measured coefficients, typically by a third."}, "notes": ["BoltzTraP2 interpolated the bands from 276 k-points that symmetry leaves distinct, and misses further points near the edges by about 1 meV.", "Each mass is that of one parabolic band with as many electrons and the same conductivity or Seebeck coefficient.", "The values without an axis are for grains of all orientations side by side. In so low a symmetry the axes are the conductivity's principal ones, which are found anew at each doping and temperature.", "While one sign of carrier conducts, the coefficient depends on how the relaxation time changes with energy, and not on its length. The second set of values has scattering in proportion to the density of states, which in doped crystals missed measurements by more, nearly always falling short, and sometimes had the wrong sign.", "The highest power factor is sought among the dopings of 10¹⁷ to 10²¹ per cm³ that give the coefficient the carriers' own sign, and leave the Fermi level within 0.5 eV of the gap.", "Doping only moves the Fermi level in the static crystal's bands, which is crude at 10²¹ per cm³. Phonon drag and polarons are left out, and whether the crystal can be so doped or so heated isn't calculated.", "The remaining notes are on the crystal's structure and ground state.", "The gap in r²SCAN is typically 20 to 30% too narrow, by our tests."], "caution": "Some of these results are doubtful; see the notes after them.", "structure": {"cell": {"a": 9.274, "b": 5.597, "c": 4.439, "beta": 108.08}, "sites": [["Mg", "4e", 0, 0.1691, 0.25], ["B", "8f", 0.188, 0.392, 0.879], ["O", "8f", 0.1394, 0.4131, 0.538], ["O", "8f", 0.143, 0.151, 0.9774]], "relaxed_in": "r²SCAN", "starting_structure": "a calculated one from the Open Quantum Materials Database"}, "values": {"net_doping_per_cm3": [1e+18, 1e+19, 1e+20, 1e+21], "seebeck_coefficient_microvolt_per_K": {"300 K": [-425, -233, -80, null], "600 K": [-517, -321, -143, null], "900 K": [-572, -375, -189, -65]}, "seebeck_coefficient_with_scattering_by_density_of_states_microvolt_per_K": {"300 K": [-374, -187, -51, null], "600 K": [-464, -270, -99, null], "900 K": [-516, -320, -137, -20]}, "seebeck_coefficient_by_axis_microvolt_per_K": {"best conducting": {"300 K": [-426, -234, -82, null], "600 K": [-520, -324, -146, null], "900 K": [-577, -380, -194, -70]}, "second": {"300 K": [-426, -233, -81, null], "600 K": [-518, -322, -144, null], "900 K": [-574, -377, -191, -65]}, "third": {"300 K": [-422, -230, -76, null], "600 K": [-510, -313, -134, null], "900 K": [-560, -363, -175, -46]}}, "conductivity_over_relaxation_time_1e18_per_ohm_m_s": {"300 K": [0.049, 0.49, 4.6, null], "600 K": [0.047, 0.47, 4.5, null], "900 K": [0.045, 0.45, 4.3, 35]}, "conductivity_over_relaxation_time_by_axis_1e18_per_ohm_m_s": {"best conducting": {"300 K": [0.062, 0.62, 6.0, null], "600 K": [0.061, 0.6, 5.9, null], "900 K": [0.059, 0.59, 5.8, 50]}, "second": {"300 K": [0.054, 0.53, 5.1, null], "600 K": [0.052, 0.52, 5.0, null], "900 K": [0.05, 0.5, 4.8, 40]}, "third": {"300 K": [0.031, 0.3, 2.8, null], "600 K": [0.028, 0.28, 2.6, null], "900 K": [0.026, 0.26, 2.4, 14]}}, "fermi_level_above_the_conduction_band_bottom_eV": {"300 K": [-0.06, 0.0, 0.12, null], "600 K": [-0.18, -0.06, 0.11, null], "900 K": [-0.32, -0.14, 0.07, 0.49]}, "conductivity_mass_in_electron_masses": {"300 K": [0.58, 0.58, 0.61, null], "600 K": [0.6, 0.6, 0.63, null], "900 K": [0.63, 0.63, 0.65, 0.81]}, "seebeck_mass_in_electron_masses": {"300 K": [0.59, 0.59, 0.6, null], "600 K": [0.6, 0.6, 0.61, null], "900 K": [0.62, 0.62, 0.63, 0.74]}, "highest_power_factor_over_relaxation_time_1e10_W_per_m_K2_s": {"300 K": 3.3, "600 K": 9.2, "900 K": 17}, "doping_at_that_power_factor_per_cm3": {"300 K": 4e+19, "600 K": 1e+20, "900 K": 2e+20}, "seebeck_coefficient_at_that_power_factor_microvolt_per_K": {"300 K": -129, "600 K": -130, "900 K": -132}, "gap_of_these_bands_eV": 8.75}, "ground_state": {"method": "r²SCAN", "program": "dft", "energy_above_hull_meV_per_atom": 34, "magnetic_order": "none"}, "notes_on_the_results": {"notes": ["The bands are r²SCAN's, corrected by a fit to HSE06's own levels at 56 k-points. Near the edges the fit misses a point that is left out of it by about 4 meV, on average.", "The bands have a gap of 8.75 eV, against a gap of 7.64 eV in r²SCAN with spin–orbit coupling.", "Within 0.3 eV of their bottom, the conduction bands have minima at Γ (one valley).", "A null Seebeck coefficient at one doping is where the Fermi level would lie over 0.5 eV beyond the gap, which wasn't calculated."]}, "run_times": {"this_property": ["r²SCAN+SOC single point with band energies, 5 runs (14 atoms, 80 k-points): from 7 s (bands at 12 k-points) to 24 s (bands at 121 k-points) on 16 vCPUs (Intel Xeon), summing to 65 s.", "Gaussian-process model of a hybrid's correction to the bands, 3 runs: 1 to 2 s each on 4 vCPUs (AMD EPYC), summing to 5 s.", "HSE06+SOC single point with band energies, 2 runs (14 atoms, 48 k-points, light settings): 48 s (bands at 22 k-points) and 72 s (bands at 17 k-points) on 16 vCPUs (Intel Xeon).", "BoltzTraP2, band interpolation and Boltzmann transport (14 atoms, 8 bands, 276 irreducible k-points): 10 s on 4 vCPUs (AMD EPYC).", "BoltzTraP2, band interpolation and search for valleys (14 atoms, 8 bands, 276 irreducible k-points): 6 s on 4 vCPUs (AMD EPYC).", "Together these used 51 vCPU-minutes."]}}